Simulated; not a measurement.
{"formula": "MgNiSn3", "space_group": "C2/m", "property": "electric field gradients and quadrupole couplings", "method": {"name": "r²SCAN", "program": "our DFT code", "known_error": "In our tests on 74 crystals, 83 quadrupole couplings of various elements lay typically 10% from the measured ones, and within 25% four times in five, though small ones can be far off."}, "notes": ["The gradients are for atoms at rest. Vzz is the tensor's principal value of largest size. A coupling is the size of eQVzz/h, for the isotope's tabulated quadrupole moment Q (Stone, IAEA, INDC(NDS)-0833, 2021). A site's number counts its element's sites in the structure's order.", "Spin–orbit coupling is left out, which can move the gradients at and beside Sn. In our tests it moved some heavy elements' by next to nothing, and Bi's in Bi₂Se₃ by over half.", "The gradient at Ni is less sure than the known error says. In our repeats of gradients over 0.3 × 10²¹ V/m² that passed our other checks, our DFT code's and VASP's sizes differed by over a quarter at 17 of 48 sites of Ni and 12 of 44 of Ir, against 4% of all others.", "The remaining notes are on the crystal's structure and ground state.", "r²SCAN puts grey tin, the reference for Sn, about 0.1 eV per atom too far below white tin, the metal (against the real difference in Mehl et al., arXiv:2010.07168). So a metal's formation energy can be about 0.1 eV too high for each Sn atom, as our fit to measured intermetallics also finds, with a wide scatter. That changes its energy above the hull only where elemental Sn is a competing phase."], "caution": "Some of these results are doubtful; see the notes after them.", "values": {"sites": {"Mg": {"Vzz_1e21_V_per_m2": -0.63, "asymmetry": 0.39, "Vzz_axis": "at 37° to its shortest bond (to Ni)", "isotope": "25Mg", "quadrupole_coupling_size_MHz": 3.04, "highest_NQR_line_MHz": 0.887}, "Ni": {"Vzz_1e21_V_per_m2": -0.81, "asymmetry": 0.08, "isotope": "61Ni", "quadrupole_coupling_size_MHz": 3.19, "highest_NQR_line_MHz": 1.6}, "Sn1": {"Vzz_1e21_V_per_m2": -22.9, "asymmetry": 0.83}, "Sn2": {"Vzz_1e21_V_per_m2": -12.5, "asymmetry": 0.1}, "Sn3": {"Vzz_1e21_V_per_m2": -13.0, "asymmetry": 0.31}}}, "structure": {"cell": {"a": 20.782, "b": 3.463, "c": 6.336, "beta": 103.03}, "sites": [["Mg", "4i", 0.0835, 0, 0.125], ["Ni", "4i", 0.3465, 0, 0.0941], ["Sn", "4i", 0.1417, 0, 0.599], ["Sn", "4i", 0.2261, 0, 0.1839], ["Sn", "4i", 0.4767, 0, 0.2602]], "relaxed_in": "r²SCAN", "starting_structure": "a calculated one from the Alexandria database"}, "ground_state": {"method": "r²SCAN", "program": "our DFT code", "energy_above_hull_meV_per_atom": 144, "magnetic_order": "none"}, "notes_on_the_results": {"notes": ["At Ni, Sn1, Sn2 and Sn3, a coarser mesh of k-points may change the gradient by up to a quarter, or by 0.04 × 10²¹ V/m² where it is small.", "Where the asymmetry is near 1, Vzz's sign and axis say little.", "The remaining notes are on the crystal's structure and ground state.", "The crystal's relaxation began in space group P-1 with 10 atoms in the primitive cell, and ended within 0.03 Å of the higher symmetry of space group C2/m."]}, "run_times": {"this_property": ["Our DFT code, r²SCAN single point with electric field gradients, 2 runs (10 atoms): 47 s (912 k-points) and 2.7 min (1,848 k-points) on 16 vCPUs (Intel Xeon)."]}}